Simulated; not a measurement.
{"formula": "La2S3", "space_group": "Pnma", "property": "sound speeds, the Debye temperature, and rough estimates of the thermal conductivity", "method": {"name": "Christoffel's equation for sound, starting from the crystal as relaxed in optB86b-vdW", "program": "VASP 6.6.1", "run_in": "optB86b-vdW", "by_quantity": ["Debye temperature, longitudinal speed of sound, transverse speed of sound: optB86b-vdW, from the elastic constants"], "in_general": "The elastic constants, from strained cells in the ground state's own method, give the speeds and the Debye temperature. Cahill's model gives the conductivity of a glass, and Slack's formula a rough one for the crystal, with no scattering calculated and the anharmonicity guessed from Poisson's ratio. In our test on 51 measured crystals, with r²SCAN's elastic constants, Slack's was typically off by a factor of 2.6, either way. The ground state's own program gives the stresses. Our own scripts fit the elastic constants to them, and apply the published formulas."}, "values": {"longitudinal_sound_speed_of_a_polycrystal_in_km/s": 4.96, "shear_sound_speed_of_a_polycrystal_in_km/s": 2.69, "Debye_mean_of_the_sound_speeds_in_km/s": 2.99, "highest_sound_speed_in_any_direction_in_km/s": 5.25, "lowest_sound_speed_in_any_direction_in_km/s": 2.41, "acoustic_impedance_of_a_polycrystal_in_MRayl": 25.0, "Debye_temperature_from_the_elastic_constants_in_K": 306, "least_lattice_thermal_conductivity_at_300_K_by_Cahill's_model_in_W/(m_K)": 0.63, "lattice_thermal_conductivity_at_300_K_by_Slack's_formula_in_W/(m_K)": 2.9}, "structure": {"cell": {"a": 7.551, "b": 4.14, "c": 15.764}, "sites": [["La", "4c", 0.1438, 0.25, 0.2046], ["La", "4c", 0.2647, 0.25, 0.9559], ["S", "4c", 0.009, 0.25, 0.3899], ["S", "4c", 0.146, 0.25, 0.78], ["S", "4c", 0.3712, 0.25, 0.567]], "relaxed_in": "optB86b-vdW", "starting_structure": "a measured one from the Crystallography Open Database"}, "notes_on_the_results": {"notes": ["Sound, from the elastic constants by VASP's optB86b-vdW: in a polycrystal 4.96 km/s lengthwise and 2.69 in shear, from a bulk modulus of 75.5 GPa, a shear modulus of 36.4 GPa and a density of 5.04 g/cm³. Its acoustic impedance is 25.0 MRayl.", "The three waves' speeds in km/s are 4.57, 2.91 and 2.75 along a; 5.24, 2.91 and 2.70 along b; 4.81, 2.75 and 2.70 along c. Over all directions they range from 2.41 to 5.25.", "Debye temperature: 306 K, from a mean speed of 2.99 km/s, which is over the single crystal's directions and weights the slowest waves most.", "Cahill's model gives 0.63 W/(m K) at 300 K for the conductivity that its lattice would have as a glass, which is roughly the least that it could have.", "Slack's formula gives 2.9 W/(m K) at 300 K, for 20 atoms in the primitive cell and a Grüneisen parameter of 1.73, which is only guessed from Poisson's ratio, 0.29. No scattering of phonons was calculated."]}, "run_times": {"this_calculation": ["The learned potential PET-OMat, finite-difference Hessian to precondition DFT's relaxation, 7 runs (20 atoms): 10 to 12 s each on 4 vCPUs (AMD EPYC), summing to 82 s.", "VASP, optB86b-vdW relaxation in a fixed cell for the elastic constants, 7 runs (20 atoms, 112 k-points): from 7.0 min (2 steps) to 20 min (3 steps) on 32 vCPUs (AMD EPYC), summing to 94 min.", "Together these used 50 vCPU-hours."]}}